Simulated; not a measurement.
{"formula": "Zr3AgN", "space_group": "Cmcm", "property": "orbital make-up of the electronic states", "method": {"name": "r²SCAN, with Löwdin's projections of the states", "program": "our DFT code", "known_error": "In our tests on 61 crystals, our DFT code and VASP agreed within 0.05 eV on a centre and 1 point on a share nine times in ten, but another choice of orbitals often changes a share by 10 to 60% of itself, and typically moves a centre by 0.1 eV, or by 0.3 for an early metal's d and 0.7 for a metal's p."}, "notes": ["Our DFT code projects the states on free atoms' orbitals, made orthogonal by Löwdin's method, and our own script averages over energy, so counts and shares are approximate.", "A shell's centre is the mean energy of the middle 80% of its filled states, over all its element's atoms, and its marks are the means around their 10% and 90% points. Its count includes its share of the bonds, so a formally empty shell has one too.", "What a shell has below the lowest energy that is counted, as in the 2s bands of N, O and F, is left out, so its count can be short.", "Energies are from the Fermi level, and states are counted down to −12 eV. A shell may have gaps between its marks, so its centre is a mean and needn't be a level. Weight in a distant band can pull a mark far out, and the centre too.", "Densities of states are of both spins, and are converged to about 5%, except beside narrow peaks and in dips. Those at the Fermi level are averaged over about 0.1 eV, so beside a steep edge they take in its tail.", "The rest of the states lies in shells that aren't named, such as most elements' outer s, or in no orbital, as between the atoms. Most metals' empty p shells aren't projected on, so their neighbours' counts and shares take in part of that weight."], "structure": {"cell": {"a": 3.342, "b": 11.696, "c": 9.062}, "sites": [["Zr", "4c", 0, 0.0461, 0.25], ["Zr", "8f", 0, 0.3768, 0.0473], ["Ag", "4c", 0, 0.7494, 0.25], ["N", "4a", 0, 0, 0]], "relaxed_in": "r²SCAN", "starting_structure": "a calculated one from the Alexandria database"}, "values": {"filled_shells": {"Zr 4d": {"electrons_per_atom": 2.9, "centre_eV": -2.04, "lower_mark_eV": -5.5, "upper_mark_eV": -0.3}, "Ag 4d": {"electrons_per_atom": 9.6, "centre_eV": -5.45, "lower_mark_eV": -5.8, "upper_mark_eV": -4.9}, "N 2p": {"electrons_per_atom": 4.1, "centre_eV": -4.92, "lower_mark_eV": -5.9, "upper_mark_eV": -3.5}}, "states_at_the_fermi_level_per_eV_per_atom": 0.66, "mean_states_per_eV_per_atom_in_ranges_from_the_fermi_level": {"−1.5 to 0 eV": 0.78, "−0.3 to 0 eV": 0.61, "0 to 0.3 eV": 0.59, "0 to 1.5 eV": 0.6}, "shares_at_the_fermi_level_percent": {"Zr 4d": 82, "Ag 4d": 3, "N 2p": 2, "the rest": 13}, "states_at_the_fermi_level_per_eV_per_atom_of_its_element": {"Zr 4d": 0.9, "Ag 4d": 0.11, "N 2p": 0.055}}, "ground_state": {"method": "r²SCAN", "program": "our DFT code", "energy_above_hull_meV_per_atom": 0, "magnetic_order": "none"}, "notes_on_the_results": {"notes": ["Within 1.5 eV of the Fermi level the density of states, per eV and atom and averaged over about 0.1 eV, is highest (1.04) at −0.75 eV. It stays above half of that from −1.83 to +0.23 eV, which reaches beyond those 1.5 eV. Within 1.5 eV of the Fermi level it is lowest (0.47) at +0.30 eV."]}, "run_times": {"this_property": ["Our DFT code, r²SCAN single point with density of states (10 atoms, 484 k-points, 3,200-point k-mesh for the density of states): 32 s on 16 vCPUs (AMD EPYC)."]}}